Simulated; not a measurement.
{"formula": "Lu2Nb2O7", "space_group": "Fd-3m", "property": "band gap", "method": {"name": "HSE06, without phonons or spin–orbit coupling", "program": "dft", "known_error": "In our one test on a magnet of a 4d or 5d metal HSE06's gap was about 2 eV wider than the measured one, and in 44 magnetic insulators of 3d metals it missed by 0.7 eV on average."}, "notes": ["An atomic sphere holds only a third to three quarters of a 4d or 5d ion's spin.", "The remaining notes are on the crystal's structure and ground state.", "Without a U, r²SCAN can turn an insulating oxide or halide with moments into a metal.", "r²SCAN can give a metal moments that are too large, or that the real one lacks, and can choose the wrong order."], "caution": "Some of these results are doubtful; see the notes after them.", "structure": {"origin_choice": 2, "cell": {"a": 10.206}, "sites": [["Lu", "16c", 0, 0, 0], ["Nb", "16d", 0.5, 0.5, 0.5], ["O", "8a", 0.125, 0.125, 0.125], ["O", "48f", 0.4039, 0.125, 0.125]], "relaxed_in": "r²SCAN", "starting_structure": "a calculated one from the Materials Project"}, "values": {"band_gap_eV": 1.12, "gap_type": "indirect", "valence_top_at": "X", "conduction_bottom_at": "Γ", "least_direct_gap_eV": 1.45, "least_direct_gap_at": "Γ", "sizes_of_the_largest_moments_within_atomic_spheres_μB": {"Nb": 0.42}}, "ground_state": {"method": "r²SCAN", "program": "dft", "energy_above_hull_meV_per_atom": 89, "band_gap_eV": 0.0, "magnetic_order": "antiferromagnetic"}, "notes_on_the_results": {"notes": ["HSE06 can hold up moments and open a false gap in a compound of a 4d or 5d metal that is really a metal, as many ruthenates and molybdates are.", "The structure was relaxed as a metal's, since r²SCAN leaves it no gap.", "The remaining notes are on the crystal's structure and ground state.", "In its magnetic order, a distortion strains the crystal by up to 0.4% and shifts atoms by up to 0.01 Å, which is averaged out in the structure that is given."]}, "run_times": {"this_property": ["HSE06 single point with band energies, 2 runs (22 atoms, 75 k-points, spin-polarised): 2.0 min (bands at 3 k-points) and 2.2 min (bands at 5 k-points) on 16 vCPUs (AMD EPYC)."]}}